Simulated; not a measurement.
{"formula": "TiTa3N4", "space_group": "Pm-3m", "property": "electron–phonon coupling and superconductivity", "method": {"name": "An attempt at harmonic phonons and their coupling to the electrons by linear response in r²SCAN, without spin–orbit coupling", "program": "dft", "known_error": "In our tests, several metals that have been made had an imaginary phonon in PBEsol, and of the 48 that didn't, three had one in r²SCAN."}, "structure": {"cell": {"a": 4.361}, "sites": [["Ti", "1a", 0, 0, 0], ["Ta", "3c", 0, 0.5, 0.5], ["N", "1b", 0.5, 0.5, 0.5], ["N", "3d", 0.5, 0, 0]], "relaxed_in": "r²SCAN", "starting_structure": "an ordered model of a disordered alloy, made by putting other elements into a structure from the Materials Project or the Crystallography Open Database and relaxing it with the learned potential PET-OMat"}, "values": {"electron_phonon_coupling_lambda": null, "superconducting_temperature_K": null}, "ground_state": {"method": "r²SCAN", "program": "dft", "energy_above_hull_meV_per_atom": 265, "magnetic_order": "none"}, "notes_on_the_results": {"notes": ["No value is given. In r²SCAN it has an imaginary harmonic phonon, of 26.3i meV at Γ. The crystal may distort, or be held by its atoms' own motion, or the functional may be wrong. Over the three modes of that frequency, N has 69% of the atoms' mean square displacement, Ta 19% and Ti 13%. Of the mean square motion between N and its nearest neighbours (Ta and Ti), 3% is along the bonds and the rest across them. The run stops at the first phonon past about 2.5i meV, so any that it hadn't reached may be more strongly imaginary. Spin–orbit coupling is left out, which may matter with Ta."]}, "run_times": {"this_property": ["r²SCAN single point, 2 runs (8 atoms): 4 s (108 k-points) and 9 s (1,024 k-points) on 4 vCPUs (AMD EPYC).", "r²SCAN relaxation (8 atoms, 500 k-points, 2 steps): 6 s on 4 vCPUs (AMD EPYC).", "r²SCAN DFPT electron–phonon coupling with its ground state, Boltzmann resistivity and Eliashberg equations, stopped early after an imaginary phonon (8 atoms, 9×9×9 k-mesh, 3×3×3 q-mesh): 73 s on 60 vCPUs (AMD EPYC).", "Together these used 74 vCPU-minutes."]}}